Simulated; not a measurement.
{"formula": "Sr3SnBi4", "space_group": "Pmn2_1", "property": "relaxed structure and formation energy", "method": {"name": "r²SCAN+rVV10", "program": "our DFT code"}, "notes": ["A learned potential took the relaxation's first steps, and DFT finished it. No distortion of lower symmetry was looked for, except any that an order of spins or orbitals brings, so the crystal may be unstable against one.", "The hull is built from a list of measured and predicted phases of these elements, in the same method. Most of those were relaxed by a learned potential and then loosely by DFT, which in a few left the potential's cell as it was.", "Without spin–orbit coupling, which lowers free atoms of Tl, Pb, Bi and Po, the cohesive energy is too high.", "The states at the Fermi level are averaged over about 0.1 eV.", "A label such as Sr1 counts that element's sites, in the structure's order.", "The formation energy is relative to fcc Sr (ferromagnetic in r²SCAN+rVV10, unlike the real metal; the moments lower that metal by about 8 meV per Sr atom), grey Sn and rhombohedral Bi.", "Our list of phases has no other structure of this formula, so none was compared."], "structure": {"cell": {"a": 11.173, "b": 6.924, "c": 6.913}, "sites": [["Sr", "2a", 0, -0.006, 0], ["Sr", "4b", 0.2458, 0.3206, 0.2711], ["Sn", "2a", 0, 0.3859, 0.5822], ["Bi", "2a", 0, 0.4906, 0.007], ["Bi", "2a", 0, 0.9477, 0.5027], ["Bi", "4b", 0.2434, 0.8155, 0.28]], "relaxed_in": "r²SCAN+rVV10", "before_relaxation": {"source": "a calculated one from the Alexandria database", "space_group": "Pmn2_1", "cell": {"a": 11.285, "b": 6.996, "c": 6.97}, "sites": [["Sr", "2a", 0, 0.0013, 0], ["Sr", "4b", 0.2477, 0.3169, 0.2695], ["Sn", "2a", 0, 0.3987, 0.5777], ["Bi", "2a", 0, 0.4979, 0.0131], ["Bi", "2a", 0, 0.9546, 0.5019], ["Bi", "4b", 0.2438, 0.8114, 0.2753]]}}, "values": {"formation_energy_eV_per_atom": -0.688, "energy_above_hull_meV_per_atom": 103, "cohesive_energy_eV_per_atom": 3.12, "band_gap_eV": 0.0, "states_at_fermi_level_per_eV_per_atom": 0.53, "unenhanced_sommerfeld_coefficient_mJ_per_K2_per_mol_of_atoms": 1.24, "density_g_per_cm3": 7.56, "volume_Å3_per_atom": 33.42, "magnetic_order": "none", "formation_energy_with_spin_orbit_eV_per_atom": -0.7, "band_gap_with_spin_orbit_eV": 0.0, "states_at_fermi_level_with_spin_orbit_per_eV_per_atom": 0.53, "dimensions_of_bonding": 3, "is_polar": true, "nearest_neighbours_Å": {"Sn–Bi": 3.02, "Bi–Bi": 3.26, "Sr–Bi": 3.43}, "neighbours": {"Sr1": "8 Bi at 3.44 to 3.56 Å, 4 Sr (2 at 3.91 and 2 at 4.02 Å) and 1 Sn at 3.96 Å", "Sr2": "8 Bi at 3.43 to 4.10 Å, 2 Sn at 3.52 and 3.73 Å and 2 Sr at 3.91 and 4.02 Å", "Sn": "4 Bi (1 at 3.02, 1 at 3.08 and 2 at 3.47 Å, the nearest two 114° apart) and 4 Sr (2 at 3.52 and 2 at 3.73 Å) [1 more Sr at 3.96 Å]", "Bi1": "1 Sn at 3.02 Å and 6 Sr at 3.44 to 3.53 Å", "Bi2": "1 Sn at 3.08 Å, 2 Bi at 3.26 Å and 6 Sr at 3.45 to 4.10 Å [2 more Bi at 3.82 Å]", "Bi3": "1 Bi at 3.26 Å, 6 Sr at 3.43 to 3.64 Å and 1 Sn at 3.47 Å"}, "lowest_mixture_of_other_formulas": [{"formula": "Sr2Bi3", "space_group": "Pnna", "share_of_atoms": 0.804, "formation_energy_eV_per_atom": -0.855, "structure_is_from": "the Materials Project"}, {"formula": "Sr3Sn4Bi", "space_group": "I4/mcm", "share_of_atoms": 0.143, "formation_energy_eV_per_atom": -0.726, "structure_is_from": "the Materials Project"}, {"formula": "Sn", "share_of_atoms": 0.054}], "energy_above_that_mixture_meV_per_atom": 103}, "notes_on_the_results": {"notes": ["The values with spin–orbit coupling rest on a further run, with no atom moved. All the others leave it out. In our tests on six compounds, our DFT code and VASP differed by 0.01 eV per atom on average in the coupling's effect on the formation energy. The coupling's change in the states at the Fermi level is only rough, above all near a band's edge, since its tetrahedra aren't corrected for the bands' curvature.", "No lower state came from starting with parallel or opposed spins."], "on_the_method": {"known_error": "On compounds with a large volume per atom in our tests, it missed measured formation enthalpies by 0.06 eV per atom and volumes by 1.7% on average. Its competing phases and elements may have used any of our builds. Put on one zero, their energies agreed within 0.13 meV per atom in nine of ten, but about one magnetic run in fifty ended in another state."}}, "run_times": {"relaxation_and_ground_state": ["The learned potential PET-MAD, first guess at the structure, which DFT may not use (16 atoms): 11 s on 4 vCPUs (Intel Xeon).", "Our DFT code, r²SCAN+rVV10 single point (16 atoms, 18 k-points, spin-polarised): 72 s on 4 vCPUs (Intel Xeon).", "Our DFT code, r²SCAN+rVV10 single point, 11 runs: from 6 s (16 atoms, 72 k-points, light settings) to 52 s (16 atoms, 72 k-points, spin-polarised, light settings) on 16 vCPUs, summing to 5.3 min.", "Our DFT code, r²SCAN+rVV10 relaxation (16 atoms, 72 k-points, 6 steps): 46 s on 16 vCPUs (Intel Xeon).", "Our DFT code, r²SCAN+rVV10 single point with band energies (16 atoms, 90 k-points, bands at 107 k-points): 42 s on 16 vCPUs (Intel Xeon).", "Our DFT code, r²SCAN+rVV10 single point with density of states (16 atoms, 54 k-points, 432-point k-mesh for the density of states): 36 s on 16 vCPUs (Intel Xeon).", "Our DFT code, r²SCAN+rVV10+SOC single point with density of states (16 atoms, 54 k-points, 432-point k-mesh for the density of states): 3.6 min on 16 vCPUs (Intel Xeon).", "Together these used 3.0 vCPU-hours."]}}